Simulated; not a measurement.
{"formula": "Ti4ZnSn", "space_group": "C2/m", "property": "Bader charges", "method": {"name": "r²SCAN, with Bader's analysis of the density", "program": "our DFT code", "known_error": "In our tests on over 100 crystals, our DFT code's and VASP's mean charges of an element differed by 0.01 e in the median, and by about 0.3 e at most, in perchlorates, where our DFT code's match a calculation with all the electrons."}, "notes": ["Sites are numbered by element in the order of the structure's list, and are given only where an element's atoms differ by 0.05 e or more.", "A Bader charge is not an oxidation state: in a salt it's usually smaller, and in an alloy it also counts how the atoms share the space.", "Our own script averages the atoms' charges, and gives any maximum of the density on a bond between two like atoms of a non-metal or metalloid to those atoms.", "Electrons between the atoms, as in an electride, count as an atom's unless the density has a maximum there.", "The values leave out spin–orbit coupling."], "caution": "The crystal's structure or ground state is in some doubt; see the notes after the results.", "values": {"mean_charges_e": {"Ti": 0.58, "Zn": -1.01, "Sn": -1.33}, "charges_of_unlike_sites_e": {"Ti1": 0.55, "Ti2": 0.62}, "mean_basin_volumes_Å3": {"Ti": 14.4, "Zn": 19.3, "Sn": 26.4}}, "structure": {"cell": {"a": 9.932, "b": 3.508, "c": 6.224, "beta": 107.67}, "sites": [["Ti", "4i", 0.3278, 0, 0.6795], ["Ti", "4i", 0.3359, 0, 0.1523], ["Zn", "2a", 0, 0, 0], ["Sn", "2c", 0, 0, 0.5]], "relaxed_in": "r²SCAN", "starting_structure": "a calculated one from the Alexandria database"}, "ground_state": {"method": "r²SCAN", "program": "our DFT code", "energy_above_hull_meV_per_atom": 62, "magnetic_order": "antiferromagnetic", "kind_of_order_is_decided_in_this_method": false}, "notes_on_the_results": {"notes": ["The remaining notes are on the crystal's structure and ground state.", "The magnetic order is undecided, since the lowest states are too close to rank with confidence. Only some starts reach its moments, and DFT often gives such a metal moments that the real one lacks, so this one's may not be real."]}, "run_times": {"this_property": ["Our DFT code, r²SCAN single point with Bader charges (6 atoms, 972 k-points, spin-polarised): 83 s on 16 vCPUs (AMD EPYC)."]}}